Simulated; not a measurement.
{"material": "P-42₁c Pd₄S(001) on Fm-3m ScSb(100)", "family": "joints between two conductors", "design": {"substrate": "ScSb", "film": "Pd4S", "fit": 1}, "method": "One abrupt interface between two stoichiometric slabs in vacuum, at 0 K, with the film strained to the substrate. Indices are on the axes of each space group's standard setting. Each crystal was relaxed beforehand in r²SCAN+rVV10 in VASP. The learned potential PET-MAD ranked its faces and endings, and with D3 chose the arrangement, and but for magnetic metals and some other magnets set the film's thinning and inner displacements and each slab's far face, which DFT holds as they are. r²SCAN+rVV10 in our DFT code (PAW, 480 eV, dipole correction) relaxed up to 6 Å on each side of the interface, and the same atoms of each slab alone, for up to three pairs of endings. The values are those of the pair with the highest work of separation less the cost of its two cuts, which is the potential's less what the bare slabs gain in DFT.", "check_against_measurements": {"summary": "The works were compared with published values for 30 pairs. The 6 pairs of solid elements, whose values rest on estimated surface energies, were 0.27 J/m² off (root mean square), but the 24 of a metal on a carbide, nitride or boride, mostly measured as liquid drops and then raised by 28% (the median by which the solid metals' calculated surface energies exceed their liquids' measured surface tensions), were 1.3 J/m² too high on average, and their differences hardly beat predicting none (1.15 against 1.26 J/m²). The work functions of 41 faces, nearly all of elements, were 0.31 eV off, and 0.11 eV too low on average. Works between other compounds, and the distance, are unchecked. About a fifth of the library was added after this comparison: most of its magnets, ordered alloys and semimetals, every crystal of over 24 atoms, and those with Pr, Nd or a noble gas.", "properties": {"work of separation": {"bar": "missed, with an error in a change of 1.18 J/m², against a bar of 0.45 and 1.44 for predicting no change", "least_change_taken_as_resolved": "1.45 J/m²"}, "contact potential": {"bar": "missed, with an error in a change of 0.41 eV, against a bar of 0.30 and 0.82 for predicting no change", "least_change_taken_as_resolved": "0.45 eV"}}}, "warnings": ["Nothing tests how far the two crystals would react in time, or whether this interface could be grown. Other faces, endings or oxygen contents can give very different values."], "caution": "Some of these results are doubtful; see the notes after them.", "substrate": {"formula": "ScSb", "space_group": "Fm-3m", "lattice_lengths_A": [5.872, 5.872, 5.872], "face": "(100)", "cells_in_the_ending": 1, "outer_planes_before_relaxing": "ScSb, ScSb at 2.9 Å", "on_the_relaxed_bare_face": "each element's outermost atom lies at a depth of 0.0 Å for Sb and 0.3 Å for Sc", "bare_work_function_eV": 4.29}, "film": {"formula": "Pd4S", "space_group": "P-42_1c", "lattice_lengths_A": [5.136, 5.136, 5.599], "face": "(001)", "cells_in_the_ending": 1, "outer_planes_before_relaxing": "Pd₂, Pd₂ at 1.0 Å, S at 1.9 Å, Pd₂ at 2.8 Å", "on_the_relaxed_bare_face": "each element's outermost atom lies at a depth of 0.0 Å for Pd and 1.6 Å for S", "note": "The lattice lengths are the unstrained crystal's, and the bare levels the strained film's.", "bare_work_function_eV": 4.81}, "fit": "5 cells of Pd₄S(001) on 8 of ScSb(100), with [120] along [001], in 137.9 Å² and 189 atoms; the film is strained by +2.3% and +2.3% in the plane and −2.3% along its normal", "values": {"work_of_separation_J_per_m2": 2.64, "shortest_distance_across_A": 2.51, "contact_potential_eV": 0.52}, "standard_errors": {}, "definitions": {"work_of_separation_J_per_m2": "The energy to part the interface into two relaxed slabs, with the film still strained.", "shortest_distance_across_A": "The shortest distance between an atom of the substrate and one of the film.", "contact_potential_eV": "The film's work function less the substrate's, on the bare faces that join."}, "search": ["the learned potential PET-MAD, with D3's dispersion, relaxed 30 placings of 3 pairs of endings, and has a work of separation of 2.71 J/m² for this one", "ScSb ends, before relaxing and in one cell of its face, in ScSb, ScSb at 2.9 Å", "Pd₄S ends, before relaxing and in one cell of its face, in Pd₂, Pd₂ at 1.0 Å, S at 1.9 Å, Pd₂ at 2.8 Å"], "other_endings": ["in the same DFT with Pd₄S ending in Pd₂, S at 0.9 Å, Pd₂ at 1.8 Å, Pd₂ at 2.8 Å, which ranks 0.52 J/m² behind: contact potential +0.59 eV and work of separation 2.31 J/m², with a bare work function of 4.89 eV for Pd₄S and S–Sc nearest across (its joined cell's furthest atom, of Pd, moved 1.36 Å; less sure, for a rearranged joined cell, a rearranged bare slab and the start of a reaction or of mixing)", "in the same DFT with Pd₄S ending in S, Pd₂ at 0.9 Å, Pd₂ at 1.9 Å, S at 2.8 Å, which ranks 1.12 J/m² behind: contact potential +1.05 eV and work of separation 1.49 J/m², with a bare work function of 5.34 eV for Pd₄S and S–Sc nearest across (its joined cell's furthest atom, of S, moved 0.71 Å; less sure, for the start of a reaction or of mixing)"], "bonding": "shortest distance across 2.51 Å (Pd–Sb, the film's atom first); contacts within 1.17 times their covalent radii and 0.7 Å of both atoms' shortest: Pd–Sb 16.0 per nm² at 2.51–2.96 Å, Pd–Sc 18.1 per nm² at 2.51–3.31 Å", "structure": {"cell_A": [[8.304, 8.304, 0.0], [-8.304, 8.304, 0.0], [0.0, 0.0, 38.4]], "symbols": "Sc Sb Sc Sb Sc Sb Sc Sb Sc Sb Sc Sb Sc Sb Sc Sb Sc Sb Sc Sb Sc Sb Sc Sb Sc Sb Sc Sb Sc Sb Sc Sb Sc Sb Sc Sb Sc Sb Sc Sb Sc Sb Sc Sb Sc Sb Sc Sb Sc Sb Sc Sb Sc Sb Sc Sb Sc Sb Sc Sb Sc Sb Sc Sb S Pd Pd Pd Pd S Pd Pd Pd Pd S Pd Pd Pd Pd S Pd Pd Pd Pd S Pd Pd Pd Pd S Pd Pd Pd Pd S Pd Pd Pd Pd S Pd Pd Pd Pd S Pd Pd Pd Pd S Pd Pd Pd Pd S Pd Pd Pd Pd S Pd Pd Pd Pd S Pd Pd Pd Pd S Pd Pd Pd Pd S Pd Pd Pd Pd S Pd Pd Pd Pd S Pd Pd Pd Pd S Pd Pd Pd Pd S Pd Pd Pd Pd S Pd Pd Pd Pd S Pd Pd Pd Pd S Pd Pd Pd Pd S Pd Pd Pd Pd S Pd Pd Pd Pd S Pd Pd Pd Pd", "substrate_atoms": 64, "positions_from_the_learned_potential_A": [[-2.08, 6.24, 7.77], [-4.15, 4.16, 7.48], [-4.15, 4.15, 10.51], [-2.08, 6.23, 10.6], [-2.07, 6.22, 13.53], [4.16, 12.43, 13.48], [-4.18, 4.21, 16.4], [-2.08, 6.21, 16.55], [-2.08, 10.39, 7.77], [-4.15, 8.31, 7.48], [-4.15, 8.31, 10.51], [-2.08, 10.38, 10.6], [-2.11, 10.35, 13.57], [-4.15, 8.29, 13.5], [-4.27, 8.23, 16.51], [-2.16, 10.38, 16.58], [2.07, 2.08, 7.77], [-0.0, 0.01, 7.48], [0.0, 0.0, 10.51], [2.08, 2.08, 10.6], [2.08, 2.08, 13.47], [8.28, 8.3, 13.49], [-0.04, 16.48, 16.41], [-6.26, 10.34, 16.32], [2.07, 6.24, 7.77], [-0.0, 4.16, 7.48], [0.0, 4.15, 10.51], [2.08, 6.23, 10.6], [2.08, 6.23, 13.41], [0.0, 4.16, 13.55], [0.16, 4.23, 16.63], [2.1, 6.35, 16.18], [2.07, 10.39, 7.77], [-0.0, 8.31, 7.48], [0.0, 8.31, 10.51], [2.08, 10.38, 10.6], [2.07, 10.38, 13.5], [-0.01, 8.33, 13.46], [-0.03, 8.22, 16.38], [2.05, 10.36, 16.5], [-6.23, 6.24, 7.77], [-0.0, 12.46, 7.48], [0.0, 12.46, 10.51], [-6.23, 6.23, 10.6], [2.07, 14.53, 13.42], [-0.04, 12.43, 13.4], [0.0, 12.44, 16.23], [2.06, 14.45, 16.19], [6.23, 6.24, 7.77], [4.15, 4.16, 7.48], [4.15, 4.15, 10.51], [6.23, 6.23, 10.6], [-2.08, 14.53, 13.56], [-4.13, 12.46, 13.5], [4.13, 4.23, 16.43], [6.2, 6.21, 16.83], [-2.08, 2.08, 7.77], [4.15, 8.31, 7.48], [4.15, 8.31, 10.51], [-2.08, 2.08, 10.6], [-2.04, 2.11, 13.56], [4.19, 8.33, 13.39], [4.18, 8.34, 16.21], [-1.99, 2.09, 16.61], [4.46, 9.48, 30.92], [2.37, 8.98, 30.11], [6.56, 9.98, 30.1], [4.14, 11.16, 29.36], [4.79, 7.8, 29.36], [2.8, 12.8, 28.31], [5.98, 9.75, 27.47], [2.95, 9.21, 27.47], [5.04, 7.32, 26.51], [3.89, 11.64, 26.51], [4.46, 9.48, 25.65], [2.33, 8.91, 24.77], [-1.7, 1.74, 24.77], [4.18, 11.07, 23.79], [4.76, 7.89, 23.78], [2.8, 12.79, 22.91], [6.03, 9.84, 22.04], [2.88, 9.24, 22.0], [5.06, 7.28, 21.2], [3.82, 11.7, 20.81], [4.5, 9.45, 20.37], [1.84, 8.34, 18.43], [-1.68, 1.69, 19.28], [4.06, 10.37, 18.24], [4.53, 7.65, 18.64], [-7.16, 7.82, 30.92], [-0.95, 15.62, 30.11], [-5.07, 8.32, 30.1], [0.82, 1.19, 29.36], [1.47, 14.44, 29.36], [-0.52, 2.84, 28.31], [-5.65, 8.09, 27.47], [-0.37, 15.85, 27.47], [1.72, 13.96, 26.51], [0.56, 1.68, 26.51], [-7.16, 7.82, 25.65], [-0.99, 15.55, 24.77], [-5.02, 8.39, 24.77], [0.86, 1.1, 23.79], [1.44, 14.53, 23.78], [-0.51, 2.88, 22.99], [-5.58, 8.05, 21.94], [-0.49, 15.86, 22.11], [1.79, 13.85, 21.0], [0.53, 1.75, 21.16], [-7.35, 7.89, 20.42], [7.22, 7.33, 19.23], [-4.73, 8.66, 19.05], [0.94, 1.12, 18.56], [1.56, 15.03, 18.59], [2.8, 4.5, 30.92], [0.71, 4.0, 30.11], [4.9, 5.0, 30.1], [2.48, 6.18, 29.36], [-5.17, 11.12, 29.36], [1.14, 7.82, 28.31], [4.32, 4.77, 27.47], [1.29, 4.23, 27.47], [-4.92, 10.64, 26.51], [2.22, 6.66, 26.51], [2.8, 4.5, 25.65], [0.67, 3.93, 24.77], [4.94, 5.07, 24.77], [2.52, 6.09, 23.79], [-5.21, 11.21, 23.78], [1.15, 7.83, 22.93], [4.44, 4.76, 22.1], [1.22, 4.28, 21.99], [-4.86, 10.58, 21.13], [2.15, 6.78, 21.02], [2.95, 4.46, 20.43], [0.44, 3.75, 19.21], [5.04, 5.06, 19.23], [2.41, 5.67, 18.58], [-5.24, 11.3, 18.55], [-0.52, 11.14, 30.92], [-2.62, 10.64, 30.11], [1.58, 11.64, 30.1], [-0.85, 12.82, 29.36], [-0.19, 9.46, 29.36], [6.12, 6.16, 28.31], [0.99, 11.41, 27.47], [-2.03, 10.87, 27.47], [0.06, 8.98, 26.51], [-1.1, 13.3, 26.51], [-0.52, 11.14, 25.65], [-2.66, 10.57, 24.77], [1.62, 11.71, 24.77], [-0.8, 12.73, 23.79], [-0.23, 9.55, 23.78], [6.12, 6.16, 23.04], [1.07, 11.38, 22.01], [-2.07, 10.77, 22.05], [0.12, 8.95, 20.78], [-1.11, 13.36, 21.2], [-0.54, 11.19, 20.37], [-2.62, 10.71, 19.27], [2.18, 12.37, 18.42], [-0.57, 13.03, 18.64], [0.03, 10.37, 18.25], [-2.18, 6.16, 30.92], [-4.28, 5.66, 30.11], [-0.08, 6.66, 30.1], [-2.51, 7.84, 29.36], [-1.85, 4.48, 29.36], [-3.84, 9.48, 28.31], [-0.67, 6.43, 27.47], [-3.69, 5.89, 27.47], [-1.6, 4.0, 26.51], [-2.76, 8.32, 26.51], [-2.18, 6.16, 25.65], [-4.32, 5.59, 24.77], [-0.04, 6.73, 24.77], [-2.46, 7.75, 23.79], [-1.89, 4.57, 23.78], [-3.86, 9.43, 22.97], [-0.6, 6.52, 22.02], [-3.75, 5.83, 22.02], [-1.63, 4.03, 21.05], [-2.75, 8.29, 21.0], [-2.16, 6.15, 20.27], [-4.17, 5.93, 19.15], [-0.16, 6.48, 19.14], [-2.1, 8.23, 18.3], [-2.13, 4.23, 18.33]], "relaxed_positions_A": [[-2.08, 6.24, 7.77], [-4.15, 4.16, 7.48], [-4.15, 4.15, 10.51], [-2.08, 6.23, 10.6], [-2.08, 6.23, 13.52], [4.17, 12.43, 13.47], [-4.14, 4.18, 16.42], [-2.09, 6.22, 16.5], [-2.08, 10.39, 7.77], [-4.15, 8.31, 7.48], [-4.15, 8.31, 10.51], [-2.08, 10.38, 10.6], [-2.13, 10.36, 13.55], [-4.17, 8.28, 13.51], [-4.33, 8.19, 16.57], [-2.24, 10.36, 16.6], [2.07, 2.08, 7.77], [-0.0, 0.01, 7.48], [0.0, 0.0, 10.51], [2.08, 2.08, 10.6], [2.07, 2.08, 13.47], [8.29, 8.29, 13.48], [0.01, 16.48, 16.44], [-6.26, 10.36, 16.33], [2.07, 6.24, 7.77], [-0.0, 4.16, 7.48], [0.0, 4.15, 10.51], [2.08, 6.23, 10.6], [2.08, 6.25, 13.43], [0.01, 4.18, 13.53], [0.19, 4.3, 16.64], [2.11, 6.44, 16.22], [2.07, 10.39, 7.77], [-0.0, 8.31, 7.48], [0.0, 8.31, 10.51], [2.08, 10.38, 10.6], [2.07, 10.38, 13.53], [-0.03, 8.33, 13.46], [-0.07, 8.26, 16.4], [2.05, 10.36, 16.55], [-6.23, 6.24, 7.77], [-0.0, 12.46, 7.48], [0.0, 12.46, 10.51], [-6.23, 6.23, 10.6], [2.06, 14.51, 13.43], [-0.05, 12.43, 13.41], [-0.05, 12.39, 16.26], [2.05, 14.36, 16.22], [6.23, 6.24, 7.77], [4.15, 4.16, 7.48], [4.15, 4.15, 10.51], [6.23, 6.23, 10.6], [-2.08, 14.53, 13.56], [-4.15, 12.47, 13.49], [4.09, 4.24, 16.46], [6.2, 6.22, 16.88], [-2.08, 2.08, 7.77], [4.15, 8.31, 7.48], [4.15, 8.31, 10.51], [-2.08, 2.08, 10.6], [-2.03, 2.11, 13.55], [4.19, 8.33, 13.4], [4.21, 8.39, 16.25], [-1.92, 2.11, 16.64], [4.48, 9.49, 30.95], [2.38, 8.99, 30.14], [6.57, 9.99, 30.13], [4.15, 11.17, 29.39], [4.8, 7.81, 29.39], [2.81, 12.82, 28.34], [5.99, 9.76, 27.5], [2.96, 9.22, 27.5], [5.05, 7.33, 26.54], [3.9, 11.65, 26.54], [4.48, 9.49, 25.68], [2.34, 8.92, 24.8], [-1.69, 1.76, 24.8], [4.19, 11.08, 23.82], [4.77, 7.9, 23.82], [2.82, 12.8, 22.92], [6.01, 9.84, 22.08], [2.89, 9.25, 22.01], [5.08, 7.29, 21.21], [3.83, 11.71, 20.87], [4.5, 9.46, 20.38], [1.83, 8.33, 18.41], [-1.67, 1.73, 19.32], [4.13, 10.38, 18.22], [4.55, 7.63, 18.62], [-7.15, 7.83, 30.95], [-0.94, 15.63, 30.14], [-5.05, 8.33, 30.13], [0.83, 1.21, 29.39], [1.48, 14.46, 29.39], [-0.51, 2.85, 28.34], [-5.64, 8.1, 27.5], [-0.36, 15.86, 27.5], [1.73, 13.97, 26.54], [0.58, 1.69, 26.54], [-7.15, 7.83, 25.68], [-0.98, 15.56, 24.8], [-5.01, 8.4, 24.8], [0.87, 1.12, 23.82], [1.45, 14.55, 23.82], [-0.5, 2.9, 22.99], [-5.57, 8.08, 21.99], [-0.48, 15.88, 22.13], [1.79, 13.87, 21.06], [0.5, 1.73, 21.2], [-7.3, 7.88, 20.46], [7.25, 7.38, 19.2], [-4.74, 8.67, 19.12], [0.96, 1.12, 18.56], [1.57, 15.03, 18.59], [2.82, 4.51, 30.95], [0.72, 4.01, 30.14], [4.91, 5.01, 30.13], [2.49, 6.19, 29.39], [-5.16, 11.13, 29.39], [1.15, 7.83, 28.34], [4.33, 4.78, 27.5], [1.3, 4.24, 27.5], [-4.91, 10.65, 26.54], [2.24, 6.67, 26.54], [2.81, 4.51, 25.68], [0.68, 3.94, 24.8], [4.95, 5.08, 24.8], [2.53, 6.1, 23.82], [-5.2, 11.23, 23.82], [1.16, 7.85, 22.92], [4.45, 4.77, 22.11], [1.24, 4.26, 22.02], [-4.81, 10.61, 21.18], [2.17, 6.77, 21.06], [2.95, 4.47, 20.45], [0.48, 3.71, 19.21], [5.04, 5.02, 19.19], [2.42, 5.65, 18.58], [-5.23, 11.28, 18.56], [-0.51, 11.15, 30.95], [-2.6, 10.65, 30.14], [1.59, 11.65, 30.13], [-0.83, 12.83, 29.39], [-0.18, 9.47, 29.39], [6.13, 6.17, 28.34], [1.01, 11.42, 27.5], [-2.02, 10.88, 27.5], [0.07, 8.99, 26.54], [-1.08, 13.32, 26.54], [-0.51, 11.15, 25.68], [-2.64, 10.58, 24.8], [1.63, 11.72, 24.8], [-0.79, 12.74, 23.82], [-0.21, 9.56, 23.82], [6.13, 6.17, 23.05], [1.09, 11.39, 22.02], [-2.04, 10.8, 22.08], [0.15, 8.95, 20.84], [-1.11, 13.36, 21.22], [-0.52, 11.2, 20.39], [-2.6, 10.67, 19.3], [2.18, 12.37, 18.41], [-0.56, 13.07, 18.64], [-0.04, 10.37, 18.23], [-2.17, 6.17, 30.95], [-4.26, 5.67, 30.14], [-0.07, 6.67, 30.13], [-2.49, 7.85, 29.39], [-1.84, 4.49, 29.39], [-3.83, 9.5, 28.34], [-0.66, 6.44, 27.5], [-3.68, 5.9, 27.5], [-1.59, 4.01, 26.54], [-2.75, 8.33, 26.54], [-2.17, 6.17, 25.68], [-4.3, 5.6, 24.8], [-0.03, 6.74, 24.8], [-2.45, 7.76, 23.82], [-1.87, 4.58, 23.82], [-3.83, 9.44, 22.98], [-0.6, 6.5, 22.04], [-3.73, 5.86, 22.04], [-1.61, 4.03, 21.06], [-2.73, 8.31, 21.04], [-2.15, 6.17, 20.27], [-4.16, 5.93, 19.13], [-0.15, 6.46, 19.13], [-2.14, 8.18, 18.29], [-2.08, 4.27, 18.31]], "largest_force_eV_per_A": 0.021}, "notes_on_the_results": {"warnings": ["The joined cell has rearranged, moving an atom of Pd in Pd₄S by 1.3 Å, and another search could end elsewhere.", "The crystals have begun to react or mix, and the values include that. These atoms have lost at least half of their shortest bonds to their own crystal, and are bonded to the other: 2 Pd of Pd₄S (from S to Sb)."]}, "run_times": ["structure search with the learned potential PET-MAD and D3 (189 atoms): 358 s on 16 vCPUs (AMD EPYC).", "r²SCAN+rVV10 relaxation of a slab in our DFT code, 7 runs (64 to 189 atoms): 88 to 1,378 s each on 16 vCPUs (AMD EPYC, Intel Xeon).", "r²SCAN+rVV10 single point of a slab in our DFT code, 3 runs (189 atoms): 417 to 582 s each on 60 vCPUs (Intel Xeon).", "r²SCAN+rVV10 single point of a slab in our DFT code, 4 runs (64 to 125 atoms): 49 to 669 s each on 16 vCPUs (AMD EPYC, Intel Xeon)."]}